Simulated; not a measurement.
{"material": "amorphous SiO₂/largely crystalline HfO₂ with an oxide layer of 75% W and 25% Y", "family": "dipole layers between amorphous silica and largely crystalline hafnia", "design": {"dopant": "Y", "codopant": "W", "share": 75}, "added_cations_1e14_per_cm2": {"W": 5.44, "Y": 1.81}, "method": "Learned potentials made this structure. NEP89 quenched the two films, and PET-MAD relaxed them, and then, with every mass set to 25 u, melted the middle of the stack at 5000 K, held it at 3200 K for 4.5 ps, cooled it to 1400 K in 9 ps and then to 100 K, and relaxed it. r²SCAN at 500 eV (PAW, Γ point, dipole correction) then relaxed it for up to 12 steps, towards 0.12 eV/Å. Atoms tagged 0 stayed where the potentials put them, and those tagged 2 moved as one body. The undoped stacks' and crystalline oxides' values were calculated beforehand in the DFT code, with the same PAW files. A threshold shift is the vacuum step of a blank, which is the same stack with a layer of HfO₂, less this stack's.", "check_against_measurements": "This method missed its check: for six elements, differences between mean shifts were 0.32 V off, where 0.25 was allowed and predicting no change gives 0.44. That supports a large change's direction, and not its size. The other quantities are unchecked. No measured shift was compared for W. Measured with Y alone, in other stacks: −0.14 V for 0.1 nm of its oxide, and −0.22 V for 0.7 nm (Zheng et al., IEEE Transactions on Electron Devices, 2022).", "limits": "There is no silicon channel, gate metal or fixed charge, and the layer was put at the interface by hand. The potentials have no explicit long-range electrostatics. PET-MAD's energies favour large dipoles more than r²SCAN's do, so it probably exaggerates differences between layers. The slab's free faces can set its gap. The melt's height is fixed by an assumed volume for each oxide, which the added thickness mostly repeats.", "note": "This is one small glass. Its step scatters from glass to glass by 0.6 to 1.2 V, depending on the layer, so only the mean of many is a prediction. A state's shares are as the DFT code divides it among the atoms, and another division would give other shares.", "zero_of_the_shifts": "The blank only adds HfO₂ to HfO₂, which should shift nothing, yet its vacuum step lies 0.26 ± 0.05 V from that of the stack with no layer, for an unknown cause. So the zero of these shifts is unsure by about that much, and those from the blank were mostly more negative than the measured ones. This layer's mean shift is negative from the blank and positive from the stack with no layer, so the calculation doesn't show which way it moves a threshold.", "threshold_shift_of_all_cells_V": {"mean": -0.235, "standard_error": 0.076, "cells": 127, "mean_from_the_stack_with_no_layer": 0.027}, "r2SCAN": {"vacuum_step_hafnia_less_silica_eV": -1.712, "slab_gap_eV": 3.231, "highest_filled_state_shares": {"O": 0.96, "Si": 0.01, "Hf": 0.02, "W": 0.01, "Y": 0.0}, "lowest_empty_state_shares": {"O": 0.42, "Si": 0.0, "Hf": 0.05, "W": 0.53, "Y": 0.01}, "threshold_shift_V": 0.964, "largest_force_left_eV_per_angstrom": 0.287, "dopants": {"W": {"effective_coordination_number": 4.44, "oxygen_bond_angstrom": 1.825, "share_of_its_oxygens_on_Si": 0.19, "share_of_its_oxygens_on_Hf": 0.46}, "Y": {"effective_coordination_number": 6.0, "oxygen_bond_angstrom": 2.265, "share_of_its_oxygens_on_Si": 0.0, "share_of_its_oxygens_on_Hf": 0.55}}, "Si_O_Si_bridges": 45, "oxygens_on_one_Si": 6, "O_O_bonds": 0}, "structure_from_the_learned_potentials": {"cell_angstrom": [10.5, 10.5, 30.0], "elements": "O Si Si O Si Si O O O O O O O O Si Si O Si O O Si O Si O O O O O O O O O Si Si Si Si O Si O O O O O O O O O Si Si Si O O Si O Si Si Si O O Si O Si O O O O O O O O Si O O O O Hf O Hf Hf O O Hf O O Hf O O O O O O O O O Hf O O O O Hf Hf O Hf Hf Hf O O Hf O Hf O O Hf Hf Hf O Hf O Hf Hf O Hf O O O O O O O O O O O O Hf O O Hf O O Hf Hf O O O O O O O W O O O W O O O O O O Y W Y O O O O O O W W O W", "tags": "00111101010010011110101010000111100000111001111110000100010111100000100121211221211121122222111212121221122221222221121211111112212111122221121211111111111111111111111111111", "positions_angstrom": [[3.792, 8.636, 7.5], [7.759, 6.128, 5.767], [9.562, 1.214, 9.284], [4.956, 8.574, 12.515], [10.348, 8.823, 8.718], [2.249, 9.16, 10.626], [2.529, 9.743, 5.571], [4.354, 4.889, 9.68], [0.84, 8.974, 7.374], [9.561, 7.408, 8.755], [9.82, 1.981, 7.903], [0.315, 0.647, 5.883], [0.845, 8.746, 9.983], [5.934, 2.507, 5.477], [5.158, 8.145, 8.241], [5.487, 9.853, 13.31], [9.212, 3.023, 13.819], [3.202, 0.928, 8.945], [6.923, 2.348, 12.845], [5.305, 6.587, 7.859], [1.529, 1.253, 11.244], [7.894, 6.068, 7.378], [5.257, 4.696, 11.048], [7.062, 10.428, 5.431], [6.696, 3.344, 8.93], [6.581, 5.103, 5.319], [7.075, 1.338, 7.629], [5.059, 8.904, 5.194], [7.426, 7.683, 5.358], [5.258, 8.138, 9.87], [2.974, 7.798, 11.095], [8.636, 2.266, 10.179], [7.842, 3.71, 9.992], [0.003, 4.905, 5.906], [1.467, 10.311, 6.656], [2.9, 5.617, 5.7], [6.392, 8.9, 7.499], [5.436, 4.038, 5.784], [4.746, 3.311, 11.748], [4.986, 6.132, 11.753], [0.364, 1.06, 10.176], [0.161, 3.307, 5.753], [8.515, 2.015, 5.58], [6.896, 4.492, 11.079], [1.972, 10.274, 11.79], [2.727, 1.845, 10.247], [6.037, 1.388, 10.379], [10.245, 1.779, 13.664], [6.069, 1.851, 8.802], [7.073, 1.446, 6.01], [10.377, 5.223, 7.505], [4.625, 1.343, 8.208], [3.629, 8.592, 5.864], [8.887, 4.866, 9.571], [6.535, 8.962, 5.86], [9.963, 1.967, 6.283], [4.356, 5.309, 8.124], [4.929, 0.699, 12.588], [9.2, 5.596, 5.185], [5.668, 1.955, 11.891], [3.244, 9.944, 9.599], [4.583, 7.631, 11.282], [9.311, 10.112, 8.887], [1.372, 5.433, 5.232], [4.016, 4.548, 5.113], [2.956, 5.472, 7.326], [5.168, 4.098, 7.4], [2.117, 0.875, 7.729], [2.254, 0.09, 15.829], [3.246, 7.139, 5.292], [9.157, 5.873, 8.358], [3.788, 1.505, 17.139], [4.327, 7.446, 24.887], [9.712, 3.992, 19.083], [0.83, 10.26, 24.842], [4.567, 2.586, 18.869], [6.408, 6.886, 20.057], [0.829, 3.64, 23.352], [4.33, 8.892, 23.365], [0.78, 3.722, 21.168], [6.081, 5.055, 22.87], [6.106, 0.147, 20.838], [7.709, 10.298, 15.971], [1.85, 0.536, 18.662], [4.328, 3.639, 23.354], [6.319, 1.557, 18.102], [0.799, 1.146, 20.822], [6.081, 10.305, 22.88], [0.828, 5.006, 24.827], [7.827, 10.259, 24.842], [7.831, 5.007, 24.827], [2.579, 5.054, 22.871], [7.842, 4.295, 21.242], [9.148, 6.772, 19.929], [2.444, 10.339, 20.756], [7.826, 2.202, 24.883], [2.682, 3.27, 19.455], [7.826, 7.446, 24.886], [6.203, 3.784, 19.202], [6.078, 6.302, 24.457], [7.873, 8.182, 19.369], [4.327, 2.2, 24.885], [0.829, 8.894, 23.367], [2.572, 4.917, 20.721], [0.702, 2.562, 19.319], [2.58, 2.525, 23.07], [9.579, 7.779, 23.075], [7.829, 8.893, 23.366], [9.578, 10.306, 22.885], [6.002, 5.052, 20.77], [6.078, 7.779, 23.074], [2.578, 10.306, 22.883], [9.578, 6.3, 24.457], [9.577, 1.058, 24.466], [2.578, 6.301, 24.457], [0.898, 9.11, 21.205], [9.698, 5.1, 20.778], [0.829, 2.202, 24.882], [9.418, 0.216, 20.672], [6.078, 1.054, 24.464], [7.836, 9.227, 21.243], [7.995, 2.908, 18.261], [2.664, 6.024, 15.634], [4.351, 9.155, 21.258], [4.059, 6.25, 20.445], [6.976, 4.616, 14.715], [7.685, 1.283, 20.787], [9.578, 2.527, 23.072], [4.333, 10.258, 24.839], [2.758, 8.823, 19.325], [4.33, 5.005, 24.827], [6.153, 9.385, 19.28], [7.907, 4.968, 17.34], [9.439, 1.543, 18.926], [5.728, 0.472, 16.426], [9.58, 5.054, 22.87], [6.077, 2.526, 23.071], [7.828, 3.641, 23.353], [2.579, 7.78, 23.075], [4.402, 3.843, 21.25], [4.671, 7.967, 19.556], [2.579, 1.056, 24.465], [4.41, 9.524, 17.436], [0.829, 7.446, 24.886], [4.54, 6.937, 17.695], [2.108, 5.785, 18.48], [1.007, 6.202, 20.804], [7.145, 9.692, 13.205], [7.465, 7.672, 17.465], [2.172, 2.095, 15.988], [0.63, 1.778, 15.03], [5.99, 2.011, 15.235], [2.988, 3.143, 14.938], [3.377, 5.682, 17.232], [7.791, 7.763, 15.006], [10.119, 8.809, 14.724], [4.339, 1.074, 20.234], [0.87, 2.043, 12.494], [5.102, 9.876, 14.859], [9.339, 0.448, 13.659], [0.652, 7.747, 19.33], [7.462, 2.984, 14.597], [0.726, 7.154, 15.498], [4.213, 4.136, 17.356], [9.532, 9.347, 19.205], [8.236, 2.644, 16.301], [1.666, 8.419, 17.122], [9.539, 5.892, 15.1], [9.956, 6.968, 17.309], [8.408, 9.435, 14.563], [8.418, 6.415, 16.466], [1.346, 2.998, 17.284], [2.66, 9.895, 17.465]]}, "structure_after_r2SCAN": {"cell_angstrom": [10.5, 10.5, 30.0], "elements": "O Si Si O Si Si O O O O O O O O Si Si O Si O O Si O Si O O O O O O O O O Si Si Si Si O Si O O O O O O O O O Si Si Si O O Si O Si Si Si O O Si O Si O O O O O O O O Si O O O O Hf O Hf Hf O O Hf O O Hf O O O O O O O O O Hf O O O O Hf Hf O Hf Hf Hf O O Hf O Hf O O Hf Hf Hf O Hf O Hf Hf O Hf O O O O O O O O O O O O Hf O O Hf O O Hf Hf O O O O O O O W O O O W O O O O O O Y W Y O O O O O O W W O W", "tags": "00111101010010011110101010000111100000111001111110000100010111100000100121211221211121122222111212121221122221222221121211111112212111122221121211111111111111111111111111111", "positions_angstrom": [[3.792, 8.636, 7.5], [7.759, 6.128, 5.767], [9.584, 1.238, 9.299], [5.363, 8.591, 12.507], [10.407, 8.818, 8.76], [2.294, 9.29, 10.71], [2.529, 9.743, 5.571], [4.336, 4.909, 9.684], [0.84, 8.974, 7.374], [9.611, 7.4, 8.789], [9.82, 1.981, 7.903], [0.315, 0.647, 5.883], [0.936, 8.763, 10.024], [5.934, 2.507, 5.477], [5.158, 8.145, 8.241], [5.992, 9.889, 13.213], [9.487, 3.465, 13.533], [3.218, 0.945, 8.909], [7.164, 2.45, 12.621], [5.305, 6.587, 7.859], [1.623, 1.447, 11.151], [7.894, 6.068, 7.378], [5.263, 4.73, 11.036], [7.062, 10.428, 5.431], [6.644, 3.328, 8.992], [6.581, 5.103, 5.319], [7.075, 1.338, 7.629], [5.059, 8.904, 5.194], [7.426, 7.683, 5.358], [5.225, 8.148, 9.871], [3.072, 8.035, 11.386], [8.632, 2.286, 10.164], [7.833, 3.732, 9.999], [0.003, 4.905, 5.906], [1.467, 10.311, 6.656], [2.9, 5.617, 5.7], [6.392, 8.9, 7.499], [5.436, 4.038, 5.784], [4.853, 3.29, 11.701], [4.932, 6.155, 11.76], [0.4, 1.161, 10.18], [0.161, 3.307, 5.753], [8.515, 2.015, 5.58], [6.906, 4.63, 11.022], [2.005, 10.484, 11.788], [2.795, 1.957, 10.127], [6.075, 1.301, 10.354], [10.583, 2.271, 13.513], [6.071, 1.824, 8.804], [7.073, 1.446, 6.01], [10.377, 5.223, 7.505], [4.625, 1.343, 8.208], [3.629, 8.592, 5.864], [8.899, 4.854, 9.555], [6.535, 8.962, 5.86], [9.963, 1.967, 6.283], [4.356, 5.309, 8.124], [5.215, 0.719, 12.679], [9.2, 5.596, 5.185], [5.819, 1.965, 11.843], [3.275, 9.991, 9.623], [4.683, 7.706, 11.355], [9.383, 10.116, 8.954], [1.372, 5.433, 5.232], [4.016, 4.548, 5.113], [2.956, 5.472, 7.326], [5.168, 4.098, 7.4], [2.117, 0.875, 7.729], [2.903, 0.689, 15.203], [3.246, 7.139, 5.292], [9.157, 5.873, 8.358], [4.127, 2.146, 16.732], [4.932, 8.116, 24.29], [10.279, 4.543, 18.566], [1.435, 10.93, 24.245], [5.105, 3.168, 18.284], [6.969, 7.591, 19.572], [1.434, 4.31, 22.755], [4.935, 9.562, 22.768], [1.391, 4.364, 20.6], [6.686, 5.725, 22.273], [6.744, 0.819, 20.154], [8.596, 10.421, 15.717], [2.256, 1.059, 18.053], [4.933, 4.31, 22.757], [6.831, 1.997, 17.818], [1.455, 1.793, 20.276], [6.686, 10.975, 22.283], [1.433, 5.676, 24.23], [8.432, 10.93, 24.244], [8.436, 5.677, 24.23], [3.184, 5.724, 22.274], [8.424, 4.926, 20.643], [9.753, 7.351, 19.349], [3.035, 10.967, 20.17], [8.431, 2.872, 24.286], [3.269, 3.885, 18.919], [8.431, 8.117, 24.289], [6.746, 4.382, 18.643], [6.683, 6.972, 23.86], [8.494, 8.748, 18.821], [4.932, 2.87, 24.288], [1.434, 9.564, 22.77], [3.17, 5.555, 20.128], [1.296, 3.191, 18.755], [3.185, 3.196, 22.473], [10.184, 8.449, 22.478], [8.434, 9.563, 22.769], [10.183, 10.976, 22.288], [6.579, 5.704, 20.171], [6.683, 8.449, 22.477], [3.183, 10.976, 22.286], [10.183, 6.971, 23.86], [10.182, 1.729, 23.869], [3.183, 6.972, 23.86], [1.417, 9.78, 20.627], [10.298, 5.701, 20.209], [1.434, 2.872, 24.285], [10.098, 0.792, 20.079], [6.683, 1.725, 23.867], [8.394, 9.892, 20.622], [8.541, 3.406, 17.908], [3.257, 6.579, 15.057], [5.034, 9.769, 20.623], [4.651, 6.867, 19.751], [7.051, 4.687, 14.435], [8.332, 1.946, 20.16], [10.183, 3.197, 22.474], [4.938, 10.928, 24.242], [3.272, 9.402, 18.797], [4.935, 5.676, 24.23], [6.847, 10.044, 18.501], [8.51, 5.394, 16.854], [10.105, 2.079, 18.402], [6.705, 0.42, 16.367], [10.184, 5.724, 22.273], [6.682, 3.197, 22.474], [8.432, 4.311, 22.756], [3.184, 8.45, 22.478], [4.992, 4.514, 20.683], [5.238, 8.621, 18.918], [3.184, 1.727, 23.868], [4.883, 10.113, 17.11], [1.434, 8.116, 24.289], [5.174, 7.537, 17.073], [2.722, 6.4, 17.881], [1.602, 6.825, 20.218], [7.616, 9.906, 12.775], [8.032, 8.082, 16.999], [2.695, 2.722, 15.547], [1.009, 2.275, 14.836], [6.577, 1.96, 15.114], [3.41, 3.717, 14.381], [4.002, 6.276, 16.648], [8.328, 8.035, 14.555], [10.615, 9.062, 13.82], [4.855, 1.676, 19.709], [1.151, 2.461, 12.296], [5.989, 9.835, 14.812], [9.671, 0.933, 13.484], [1.249, 8.336, 18.726], [7.768, 3.155, 14.329], [1.301, 7.577, 14.853], [4.809, 4.711, 16.787], [10.134, 9.917, 18.613], [8.682, 2.986, 16.0], [2.202, 9.0, 16.485], [10.128, 6.25, 14.646], [10.585, 7.507, 16.752], [8.948, 9.714, 14.073], [9.042, 6.846, 16.007], [1.905, 3.762, 16.772], [3.135, 10.503, 16.852]]}, "run_times": ["melt and quench of 2 cells with the learned potential PET-MAD, 64 runs (173 atoms): 2,105 to 6,368 s each on 4 vCPUs (AMD EPYC, Intel Xeon).", "r²SCAN relaxation, 128 runs (173 atoms): 142 to 796 s each on 16 vCPUs (AMD EPYC, Intel Xeon).", "HSE06 single point, 4 runs (173 atoms): 520 to 941 s each on 16 vCPUs (AMD EPYC, Intel Xeon)."]}